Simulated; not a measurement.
{"series": "A molecule breaks one of a surface atom's bonds (the proton's relay: none; the surface: α-cristobalite SiO₂(101) with 4.9 single silanols per nm²; the site: 1; the bond: to *O (a back bond); the atom's end groups: H; the atom's bonds to the solid: 3)", "what_changes": "the etchant", "about": "These values are gathered from the members' own records, and the series may have further members that aren't given here. A pair of members is compared in the methods that have both. The methods disagree on it if two put it in opposite orders, each by more than any stated margin, and it's otherwise too close to tell if one is within that margin. Signs are counted likewise. A percentage is null where the mean size is within the margin. Agreement between methods doesn't show that they're right.", "quantities": [{"quantity": "the barrier from the lowest earlier minimum on the surface to the saddle, in eV", "methods_and_checks": ["Plane-wave PAW DFT on slabs in VASP 6.6.1, with no zero-point terms. A learned potential proposed the structures, r²SCAN+rVV10 converged them, and any other method is a single point on those. Where 17 saddles from the same search were set against experiments, mostly for small molecules on silicon and metals, r²SCAN+rVV10's energy from the gas was off by 0.38 eV on average (70% of their mean size), and too low in 16. Against seven measured activation energies of eliminations from silanes, halodisilanes and germanes in the gas, r²SCAN+rVV10 with zero-point terms was off by 0.18 eV on average (8%), and missed our mark on the changes between like reactions (0.28 eV off, or about 100% of their mean size). On those molecules ωB97M-V (7%) and CCSD(T) (5%) met our marks. The highest step of one atom's removal didn't predict the measured activation energies of eight whole etches of Si and SiO₂, and missed our mark. Three of those, all by halogens or their atoms, had a stage for which no path to a stable product was found, and the other five were off by 0.8 eV on average (about 80%). These checks, and any counts of repeated searches, are from calculations in our DFT code, another code. The quickest 26 of 28 steps that were searched afresh in both codes had the same sort of outcome, though in one a search found only a part of the path. Their r²SCAN+rVV10 barriers and other energies differed by a mean 0.018 eV (under 2%), and by at most 0.05 eV but for two reaction energies (0.13 and 0.28 eV), whose searches probably found different products. The other 2 weren't compared. RPBE has no dispersion term, so can put a state that dispersion binds, as it does a large adsorbed molecule, far too high. The methods' agreement is therefore also counted without it. A value “on a cluster” is a hybrid's on the slab, corrected to the named method on a cluster that is cut from it, and so isn't independent of that hybrid's."], "members": [{"member": "HCl", "r²SCAN+rVV10": 1.51, "CCSD(T) on a cluster": 1.67, "HSE06-D3(BJ)": 1.49, "rev-vdW-DF2": 1.45, "RPBE": 1.51, "ωB97M-V on a cluster": 1.54}, {"member": "HF", "r²SCAN+rVV10": 1.46, "CCSD(T) on a cluster": 1.65, "HSE06-D3(BJ)": 1.53, "rev-vdW-DF2": 1.4, "RPBE": 1.49, "ωB97M-V on a cluster": 1.53}], "agreement": {"margin": 0.03, "all methods but CCSD(T) on a cluster and RPBE and ωB97M-V on a cluster": {"on_each_member's_sign": {"agree": 2, "disagree": 0}, "on_each_pair's_order": {"agree": 0, "disagree": 1}}, "all methods": {"on_each_member's_sign": {"agree": 2, "disagree": 0}, "on_each_pair's_order": {"agree": 0, "disagree": 1}}, "HSE06-D3(BJ) against r²SCAN+rVV10": {"on_each_member's_sign": {"agree": 2, "disagree": 0}, "on_each_pair's_order": {"agree": 0, "disagree": 1}, "mean_difference": 0.025, "mean_absolute_difference_as_percent_of_the_mean_size": 3.0, "mean_absolute_difference_in_changes_between_members_as_percent_of_their_mean_size": 180.0}, "rev-vdW-DF2 against r²SCAN+rVV10": {"on_each_member's_sign": {"agree": 2, "disagree": 0}, "on_each_pair's_order": {"agree": 1, "disagree": 0}, "mean_difference": -0.06, "mean_absolute_difference_as_percent_of_the_mean_size": 4.0, "mean_absolute_difference_in_changes_between_members_as_percent_of_their_mean_size": 0.0}, "CCSD(T) on a cluster against r²SCAN+rVV10": {"on_each_member's_sign": {"agree": 2, "disagree": 0}, "on_each_pair's_order": {"agree": 0, "disagree": 0, "too_close_to_tell": 1}, "mean_difference": 0.175, "mean_absolute_difference_as_percent_of_the_mean_size": 11.8, "mean_absolute_difference_in_changes_between_members_as_percent_of_their_mean_size": 60.0}, "RPBE against r²SCAN+rVV10": {"on_each_member's_sign": {"agree": 2, "disagree": 0}, "on_each_pair's_order": {"agree": 0, "disagree": 0, "too_close_to_tell": 1}, "mean_difference": 0.015, "mean_absolute_difference_as_percent_of_the_mean_size": 1.0, "mean_absolute_difference_in_changes_between_members_as_percent_of_their_mean_size": 60.0}, "ωB97M-V on a cluster against r²SCAN+rVV10": {"on_each_member's_sign": {"agree": 2, "disagree": 0}, "on_each_pair's_order": {"agree": 0, "disagree": 0, "too_close_to_tell": 1}, "mean_difference": 0.05, "mean_absolute_difference_as_percent_of_the_mean_size": 3.4, "mean_absolute_difference_in_changes_between_members_as_percent_of_their_mean_size": 80.0}}}, {"quantity": "the largest rise on the whole way from the reactants to the products, any desorption included, in eV", "methods_and_checks": ["Plane-wave PAW DFT on slabs in VASP 6.6.1, with no zero-point terms. A learned potential proposed the structures, r²SCAN+rVV10 converged them, and any other method is a single point on those. Where 17 saddles from the same search were set against experiments, mostly for small molecules on silicon and metals, r²SCAN+rVV10's energy from the gas was off by 0.38 eV on average (70% of their mean size), and too low in 16. Against seven measured activation energies of eliminations from silanes, halodisilanes and germanes in the gas, r²SCAN+rVV10 with zero-point terms was off by 0.18 eV on average (8%), and missed our mark on the changes between like reactions (0.28 eV off, or about 100% of their mean size). On those molecules ωB97M-V (7%) and CCSD(T) (5%) met our marks. The highest step of one atom's removal didn't predict the measured activation energies of eight whole etches of Si and SiO₂, and missed our mark. Three of those, all by halogens or their atoms, had a stage for which no path to a stable product was found, and the other five were off by 0.8 eV on average (about 80%). These checks, and any counts of repeated searches, are from calculations in our DFT code, another code. The quickest 26 of 28 steps that were searched afresh in both codes had the same sort of outcome, though in one a search found only a part of the path. Their r²SCAN+rVV10 barriers and other energies differed by a mean 0.018 eV (under 2%), and by at most 0.05 eV but for two reaction energies (0.13 and 0.28 eV), whose searches probably found different products. The other 2 weren't compared. RPBE has no dispersion term, so can put a state that dispersion binds, as it does a large adsorbed molecule, far too high. The methods' agreement is therefore also counted without it. A value “on a cluster” is a hybrid's on the slab, corrected to the named method on a cluster that is cut from it, and so isn't independent of that hybrid's."], "members": [{"member": "HCl", "r²SCAN+rVV10": 1.51, "CCSD(T) on a cluster": 1.67, "HSE06-D3(BJ)": 1.49, "rev-vdW-DF2": 1.45, "RPBE": 1.51, "ωB97M-V on a cluster": 1.54}, {"member": "HF", "r²SCAN+rVV10": 1.46, "CCSD(T) on a cluster": 1.65, "HSE06-D3(BJ)": 1.53, "rev-vdW-DF2": 1.4, "RPBE": 1.49, "ωB97M-V on a cluster": 1.53}], "agreement": {"margin": 0.03, "all methods but CCSD(T) on a cluster and RPBE and ωB97M-V on a cluster": {"on_each_member's_sign": {"agree": 2, "disagree": 0}, "on_each_pair's_order": {"agree": 0, "disagree": 1}}, "all methods": {"on_each_member's_sign": {"agree": 2, "disagree": 0}, "on_each_pair's_order": {"agree": 0, "disagree": 1}}, "HSE06-D3(BJ) against r²SCAN+rVV10": {"on_each_member's_sign": {"agree": 2, "disagree": 0}, "on_each_pair's_order": {"agree": 0, "disagree": 1}, "mean_difference": 0.025, "mean_absolute_difference_as_percent_of_the_mean_size": 3.0, "mean_absolute_difference_in_changes_between_members_as_percent_of_their_mean_size": 180.0}, "rev-vdW-DF2 against r²SCAN+rVV10": {"on_each_member's_sign": {"agree": 2, "disagree": 0}, "on_each_pair's_order": {"agree": 1, "disagree": 0}, "mean_difference": -0.06, "mean_absolute_difference_as_percent_of_the_mean_size": 4.0, "mean_absolute_difference_in_changes_between_members_as_percent_of_their_mean_size": 0.0}, "CCSD(T) on a cluster against r²SCAN+rVV10": {"on_each_member's_sign": {"agree": 2, "disagree": 0}, "on_each_pair's_order": {"agree": 0, "disagree": 0, "too_close_to_tell": 1}, "mean_difference": 0.175, "mean_absolute_difference_as_percent_of_the_mean_size": 11.8, "mean_absolute_difference_in_changes_between_members_as_percent_of_their_mean_size": 60.0}, "RPBE against r²SCAN+rVV10": {"on_each_member's_sign": {"agree": 2, "disagree": 0}, "on_each_pair's_order": {"agree": 0, "disagree": 0, "too_close_to_tell": 1}, "mean_difference": 0.015, "mean_absolute_difference_as_percent_of_the_mean_size": 1.0, "mean_absolute_difference_in_changes_between_members_as_percent_of_their_mean_size": 60.0}, "ωB97M-V on a cluster against r²SCAN+rVV10": {"on_each_member's_sign": {"agree": 2, "disagree": 0}, "on_each_pair's_order": {"agree": 0, "disagree": 0, "too_close_to_tell": 1}, "mean_difference": 0.05, "mean_absolute_difference_as_percent_of_the_mean_size": 3.4, "mean_absolute_difference_in_changes_between_members_as_percent_of_their_mean_size": 80.0}}}, {"quantity": "the saddle's energy from the gas, in eV", "methods_and_checks": ["Plane-wave PAW DFT on slabs in VASP 6.6.1, with no zero-point terms. A learned potential proposed the structures, r²SCAN+rVV10 converged them, and any other method is a single point on those. Where 17 saddles from the same search were set against experiments, mostly for small molecules on silicon and metals, r²SCAN+rVV10's energy from the gas was off by 0.38 eV on average (70% of their mean size), and too low in 16. Against seven measured activation energies of eliminations from silanes, halodisilanes and germanes in the gas, r²SCAN+rVV10 with zero-point terms was off by 0.18 eV on average (8%), and missed our mark on the changes between like reactions (0.28 eV off, or about 100% of their mean size). On those molecules ωB97M-V (7%) and CCSD(T) (5%) met our marks. The highest step of one atom's removal didn't predict the measured activation energies of eight whole etches of Si and SiO₂, and missed our mark. Three of those, all by halogens or their atoms, had a stage for which no path to a stable product was found, and the other five were off by 0.8 eV on average (about 80%). These checks, and any counts of repeated searches, are from calculations in our DFT code, another code. The quickest 26 of 28 steps that were searched afresh in both codes had the same sort of outcome, though in one a search found only a part of the path. Their r²SCAN+rVV10 barriers and other energies differed by a mean 0.018 eV (under 2%), and by at most 0.05 eV but for two reaction energies (0.13 and 0.28 eV), whose searches probably found different products. The other 2 weren't compared. RPBE has no dispersion term, so can put a state that dispersion binds, as it does a large adsorbed molecule, far too high. The methods' agreement is therefore also counted without it. A value “on a cluster” is a hybrid's on the slab, corrected to the named method on a cluster that is cut from it, and so isn't independent of that hybrid's."], "members": [{"member": "HCl", "r²SCAN+rVV10": 1.01, "CCSD(T) on a cluster": 1.19, "HSE06-D3(BJ)": 1.0, "rev-vdW-DF2": 0.97, "RPBE": 1.34, "ωB97M-V on a cluster": 1.06}, {"member": "HF", "r²SCAN+rVV10": 0.78, "CCSD(T) on a cluster": 1.02, "HSE06-D3(BJ)": 0.89, "rev-vdW-DF2": 0.76, "RPBE": 1.1, "ωB97M-V on a cluster": 0.89}], "agreement": {"margin": 0.03, "all methods but CCSD(T) on a cluster and RPBE and ωB97M-V on a cluster": {"on_each_member's_sign": {"agree": 2, "disagree": 0}, "on_each_pair's_order": {"agree": 1, "disagree": 0}}, "all methods": {"on_each_member's_sign": {"agree": 2, "disagree": 0}, "on_each_pair's_order": {"agree": 1, "disagree": 0}}, "HSE06-D3(BJ) against r²SCAN+rVV10": {"on_each_member's_sign": {"agree": 2, "disagree": 0}, "on_each_pair's_order": {"agree": 1, "disagree": 0}, "mean_difference": 0.05, "mean_absolute_difference_as_percent_of_the_mean_size": 6.7, "mean_absolute_difference_in_changes_between_members_as_percent_of_their_mean_size": 52.2}, "rev-vdW-DF2 against r²SCAN+rVV10": {"on_each_member's_sign": {"agree": 2, "disagree": 0}, "on_each_pair's_order": {"agree": 1, "disagree": 0}, "mean_difference": -0.03, "mean_absolute_difference_as_percent_of_the_mean_size": 3.4, "mean_absolute_difference_in_changes_between_members_as_percent_of_their_mean_size": 8.7}, "CCSD(T) on a cluster against r²SCAN+rVV10": {"on_each_member's_sign": {"agree": 2, "disagree": 0}, "on_each_pair's_order": {"agree": 1, "disagree": 0}, "mean_difference": 0.21, "mean_absolute_difference_as_percent_of_the_mean_size": 23.5, "mean_absolute_difference_in_changes_between_members_as_percent_of_their_mean_size": 26.1}, "RPBE against r²SCAN+rVV10": {"on_each_member's_sign": {"agree": 2, "disagree": 0}, "on_each_pair's_order": {"agree": 1, "disagree": 0}, "mean_difference": 0.325, "mean_absolute_difference_as_percent_of_the_mean_size": 36.3, "mean_absolute_difference_in_changes_between_members_as_percent_of_their_mean_size": 4.3}, "ωB97M-V on a cluster against r²SCAN+rVV10": {"on_each_member's_sign": {"agree": 2, "disagree": 0}, "on_each_pair's_order": {"agree": 1, "disagree": 0}, "mean_difference": 0.08, "mean_absolute_difference_as_percent_of_the_mean_size": 8.9, "mean_absolute_difference_in_changes_between_members_as_percent_of_their_mean_size": 26.1}}}, {"quantity": "the adsorption energy, in eV", "methods_and_checks": ["Plane-wave PAW DFT on slabs in VASP 6.6.1, with no zero-point terms. A learned potential proposed the structures, r²SCAN+rVV10 converged them, and any other method is a single point on those. Where 17 saddles from the same search were set against experiments, mostly for small molecules on silicon and metals, r²SCAN+rVV10's energy from the gas was off by 0.38 eV on average (70% of their mean size), and too low in 16. Against seven measured activation energies of eliminations from silanes, halodisilanes and germanes in the gas, r²SCAN+rVV10 with zero-point terms was off by 0.18 eV on average (8%), and missed our mark on the changes between like reactions (0.28 eV off, or about 100% of their mean size). On those molecules ωB97M-V (7%) and CCSD(T) (5%) met our marks. The highest step of one atom's removal didn't predict the measured activation energies of eight whole etches of Si and SiO₂, and missed our mark. Three of those, all by halogens or their atoms, had a stage for which no path to a stable product was found, and the other five were off by 0.8 eV on average (about 80%). These checks, and any counts of repeated searches, are from calculations in our DFT code, another code. The quickest 26 of 28 steps that were searched afresh in both codes had the same sort of outcome, though in one a search found only a part of the path. Their r²SCAN+rVV10 barriers and other energies differed by a mean 0.018 eV (under 2%), and by at most 0.05 eV but for two reaction energies (0.13 and 0.28 eV), whose searches probably found different products. The other 2 weren't compared. RPBE has no dispersion term, so can put a state that dispersion binds, as it does a large adsorbed molecule, far too high. The methods' agreement is therefore also counted without it. A value “on a cluster” is a hybrid's on the slab, corrected to the named method on a cluster that is cut from it, and so isn't independent of that hybrid's."], "members": [{"member": "HCl", "r²SCAN+rVV10": -0.49, "CCSD(T) on a cluster": -0.48, "HSE06-D3(BJ)": -0.5, "rev-vdW-DF2": -0.47, "RPBE": -0.17, "ωB97M-V on a cluster": -0.48}, {"member": "HF", "r²SCAN+rVV10": -0.69, "CCSD(T) on a cluster": -0.63, "HSE06-D3(BJ)": -0.64, "rev-vdW-DF2": -0.64, "RPBE": -0.39, "ωB97M-V on a cluster": -0.64}], "agreement": {"margin": 0.03, "all methods but CCSD(T) on a cluster and RPBE and ωB97M-V on a cluster": {"on_each_member's_sign": {"agree": 2, "disagree": 0}, "on_each_pair's_order": {"agree": 1, "disagree": 0}}, "all methods": {"on_each_member's_sign": {"agree": 2, "disagree": 0}, "on_each_pair's_order": {"agree": 1, "disagree": 0}}, "HSE06-D3(BJ) against r²SCAN+rVV10": {"on_each_member's_sign": {"agree": 2, "disagree": 0}, "on_each_pair's_order": {"agree": 1, "disagree": 0}, "mean_difference": 0.02, "mean_absolute_difference_as_percent_of_the_mean_size": 5.1, "mean_absolute_difference_in_changes_between_members_as_percent_of_their_mean_size": 30.0}, "rev-vdW-DF2 against r²SCAN+rVV10": {"on_each_member's_sign": {"agree": 2, "disagree": 0}, "on_each_pair's_order": {"agree": 1, "disagree": 0}, "mean_difference": 0.035, "mean_absolute_difference_as_percent_of_the_mean_size": 5.9, "mean_absolute_difference_in_changes_between_members_as_percent_of_their_mean_size": 15.0}, "CCSD(T) on a cluster against r²SCAN+rVV10": {"on_each_member's_sign": {"agree": 2, "disagree": 0}, "on_each_pair's_order": {"agree": 1, "disagree": 0}, "mean_difference": 0.035, "mean_absolute_difference_as_percent_of_the_mean_size": 5.9, "mean_absolute_difference_in_changes_between_members_as_percent_of_their_mean_size": 25.0}, "RPBE against r²SCAN+rVV10": {"on_each_member's_sign": {"agree": 2, "disagree": 0}, "on_each_pair's_order": {"agree": 1, "disagree": 0}, "mean_difference": 0.31, "mean_absolute_difference_as_percent_of_the_mean_size": 52.5, "mean_absolute_difference_in_changes_between_members_as_percent_of_their_mean_size": 10.0}, "ωB97M-V on a cluster against r²SCAN+rVV10": {"on_each_member's_sign": {"agree": 2, "disagree": 0}, "on_each_pair's_order": {"agree": 1, "disagree": 0}, "mean_difference": 0.03, "mean_absolute_difference_as_percent_of_the_mean_size": 5.1, "mean_absolute_difference_in_changes_between_members_as_percent_of_their_mean_size": 20.0}}}, {"quantity": "the reaction energy, in eV", "methods_and_checks": ["Plane-wave PAW DFT on slabs in VASP 6.6.1, with no zero-point terms. A learned potential proposed the structures, r²SCAN+rVV10 converged them, and any other method is a single point on those. Where 17 saddles from the same search were set against experiments, mostly for small molecules on silicon and metals, r²SCAN+rVV10's energy from the gas was off by 0.38 eV on average (70% of their mean size), and too low in 16. Against seven measured activation energies of eliminations from silanes, halodisilanes and germanes in the gas, r²SCAN+rVV10 with zero-point terms was off by 0.18 eV on average (8%), and missed our mark on the changes between like reactions (0.28 eV off, or about 100% of their mean size). On those molecules ωB97M-V (7%) and CCSD(T) (5%) met our marks. The highest step of one atom's removal didn't predict the measured activation energies of eight whole etches of Si and SiO₂, and missed our mark. Three of those, all by halogens or their atoms, had a stage for which no path to a stable product was found, and the other five were off by 0.8 eV on average (about 80%). These checks, and any counts of repeated searches, are from calculations in our DFT code, another code. The quickest 26 of 28 steps that were searched afresh in both codes had the same sort of outcome, though in one a search found only a part of the path. Their r²SCAN+rVV10 barriers and other energies differed by a mean 0.018 eV (under 2%), and by at most 0.05 eV but for two reaction energies (0.13 and 0.28 eV), whose searches probably found different products. The other 2 weren't compared. RPBE has no dispersion term, so can put a state that dispersion binds, as it does a large adsorbed molecule, far too high. The methods' agreement is therefore also counted without it. A value “on a cluster” is a hybrid's on the slab, corrected to the named method on a cluster that is cut from it, and so isn't independent of that hybrid's."], "members": [{"member": "HCl", "note": "It's to the lowest product found, which is at another bond or site than the path. The path's own is +0.61 eV in r²SCAN+rVV10.", "r²SCAN+rVV10": 0.02, "HSE06-D3(BJ)": 0.05, "rev-vdW-DF2": 0.05, "RPBE": 0.5}, {"member": "HF", "note": "It's to the lowest product found, which is at another bond or site than the path. The path's own is -0.02 eV in r²SCAN+rVV10.", "r²SCAN+rVV10": -0.47, "HSE06-D3(BJ)": -0.33, "rev-vdW-DF2": -0.38, "RPBE": -0.07}], "agreement": {"margin": 0.03, "all methods but RPBE": {"on_each_member's_sign": {"agree": 1, "disagree": 0, "too_close_to_tell": 1}, "on_each_pair's_order": {"agree": 1, "disagree": 0}}, "all methods": {"on_each_member's_sign": {"agree": 1, "disagree": 0, "too_close_to_tell": 1}, "on_each_pair's_order": {"agree": 1, "disagree": 0}}, "HSE06-D3(BJ) against r²SCAN+rVV10": {"on_each_member's_sign": {"agree": 1, "disagree": 0, "too_close_to_tell": 1}, "on_each_pair's_order": {"agree": 1, "disagree": 0}, "mean_difference": 0.085, "mean_absolute_difference_as_percent_of_the_mean_size": 34.7, "mean_absolute_difference_in_changes_between_members_as_percent_of_their_mean_size": 22.4}, "rev-vdW-DF2 against r²SCAN+rVV10": {"on_each_member's_sign": {"agree": 1, "disagree": 0, "too_close_to_tell": 1}, "on_each_pair's_order": {"agree": 1, "disagree": 0}, "mean_difference": 0.06, "mean_absolute_difference_as_percent_of_the_mean_size": 24.5, "mean_absolute_difference_in_changes_between_members_as_percent_of_their_mean_size": 12.2}, "RPBE against r²SCAN+rVV10": {"on_each_member's_sign": {"agree": 1, "disagree": 0, "too_close_to_tell": 1}, "on_each_pair's_order": {"agree": 1, "disagree": 0}, "mean_difference": 0.44, "mean_absolute_difference_as_percent_of_the_mean_size": 179.6, "mean_absolute_difference_in_changes_between_members_as_percent_of_their_mean_size": 16.3}}}]}